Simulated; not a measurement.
{"formula": "Tl3CeBi2Se6", "space_group": "C2/m", "property": "orbital make-up of the electronic states", "method": {"name": "r²SCAN+rVV10, with Löwdin's projections of the states", "program": "our DFT code", "known_error": "In our tests on 61 crystals, our DFT code and VASP agreed within 0.05 eV on a centre and 1 point on a share nine times in ten, but another choice of orbitals often changes a share by 10 to 60% of itself, and typically moves a centre by 0.1 eV, or by 0.3 for an early metal's d and 0.7 for a metal's p."}, "notes": ["Our DFT code projects the states on free atoms' orbitals, made orthogonal by Löwdin's method, and our own script averages over energy, so counts and shares are approximate.", "A shell's centre is the mean energy of the middle 80% of its filled states, over all its element's atoms, and its marks are the means around their 10% and 90% points. Its count includes its share of the bonds, so a formally empty shell has one too.", "Energies are from the valence-band top, and states are counted down to −12 eV, or −17 for Tl 6s, Tl 6p, Ce 5d, Bi 6s, Bi 6p and Se 4p. A shell may have gaps between its marks, so its centre is a mean and needn't be a level. Weight in a distant band can pull a mark far out, and the centre too.", "The shares of the highest filled and the lowest empty state are means over any states that are degenerate with them. Those within 0.3 eV can differ, since a flatter band nearby can outweigh that state.", "The rest of the states lies in shells that aren't named, such as most elements' outer s, or in no orbital, as between the atoms. Most metals' empty p shells aren't projected on, so their neighbours' counts and shares take in part of that weight.", "The d shell of Ce is wide enough to take in part of the neighbours' states, so its weight in the filled states can be too high.", "The remaining notes are on the crystal's structure and ground state.", "r²SCAN leaves the 4f electron of trivalent Ce at the Fermi level, which can make an insulator a metal. A partly filled 4f shell has several states in r²SCAN, and a calculation can end in one that is up to 0.1 eV per atom above the lowest.", "Beside the open 4f shell of trivalent Ce, Eu or Yb, the gap in r²SCAN+rVV10 usually opens at the 4f levels, and was 4 to 8 times too narrow in our tests on five oxides.", "With spin–orbit coupling a gap in r²SCAN+rVV10 is usually too narrow, so it needn't be nearer the real one than the gap without.", "r²SCAN+rVV10 can choose the wrong magnetic order, or give one to a crystal that really has none."], "caution": "The crystal's structure or ground state is in some doubt; see the notes after the results.", "values": {"filled_shells": {"Tl 6s": {"electrons_per_atom": 1.9, "centre_eV": -5.28, "lower_mark_eV": -6.4, "upper_mark_eV": -1.5}, "Tl 6p": {"electrons_per_atom": 1.0, "centre_eV": null, "lower_mark_eV": null, "upper_mark_eV": -2.0}, "Ce 5d": {"electrons_per_atom": 1.7, "centre_eV": null, "lower_mark_eV": null, "upper_mark_eV": -1.5}, "Ce 4f": {"electrons_per_atom": 1.2, "centre_eV": -0.21, "lower_mark_eV": -2.0, "upper_mark_eV": 0.0}, "Bi 6s": {"electrons_per_atom": 2.0, "centre_eV": -11.06, "lower_mark_eV": -14.2, "upper_mark_eV": -4.5}, "Bi 6p": {"electrons_per_atom": 2.3, "centre_eV": null, "lower_mark_eV": null, "upper_mark_eV": -2.9}, "Se 4p": {"electrons_per_atom": 4.6, "centre_eV": -2.9, "lower_mark_eV": -5.3, "upper_mark_eV": -1.5}}, "shares_within_0.3_eV_of_the_valence_band_top_percent": {"Ce 4f": 99}, "shares_within_0.3_eV_of_the_conduction_band_bottom_percent": {"Tl 6p": 42, "Bi 6p": 25, "Se 4p": 9, "Ce 4f": 7, "Tl 6s": 1, "the rest": 15}, "shares_of_the_highest_filled_state_percent": {"Ce 4f": 99}, "shares_of_the_lowest_empty_state_percent": {"Tl 6p": 48, "Bi 6p": 28, "Se 4p": 5, "Ce 4f": 2, "the rest": 17}, "other_spins_edge_below_the_valence_band_top_eV": 0.72, "other_spins_edge_above_the_conduction_band_bottom_eV": 0.01, "top_and_bottom_have_opposite_spins": true}, "structure": {"cell": {"a": 7.411, "b": 12.83, "c": 7.966, "beta": 108.08}, "sites": [["Tl", "2a", 0, 0, 0], ["Tl", "4g", 0, 0.3346, 0], ["Ce", "2d", 0, 0.5, 0.5], ["Bi", "4h", 0, 0.1664, 0.5], ["Se", "4i", 0.2351, 0, 0.7146], ["Se", "8j", 0.2408, 0.3319, 0.7175]], "relaxed_in": "r²SCAN+rVV10", "starting_structure": "a calculated one from the Alexandria database"}, "ground_state": {"method": "r²SCAN+rVV10", "program": "our DFT code", "energy_above_hull_meV_per_atom": 2, "magnetic_order": "ferromagnetic", "kind_of_order_is_decided_in_this_method": false}, "notes_on_the_results": {"notes": ["Part of Tl 6p lies far down, among the s bands, which pull its lower mark down to −13.4 eV, and can pull its centre too, which comes out at −4.98 eV, so neither is given as a value.", "Part of Ce 5d lies far down, among the s bands, which pull its lower mark down to −12.6 eV, and can pull its centre too, which comes out at −4.00 eV, so neither is given as a value.", "Part of Bi 6p lies far down, among the s bands, which pull its lower mark down to −11.0 eV, and can pull its centre too, which comes out at −4.57 eV, so neither is given as a value.", "These states are calculated without spin–orbit coupling, which would split Bi 6p, Ce 4f, Se 4p and Tl 6p, and could mix or swap the make-up of the band edges.", "The remaining notes are on the crystal's structure and ground state.", "The magnetic order is undecided, since the lowest states are too close to rank with confidence. The spins lie 7.4 Å or more apart and hardly couple, so they would be paramagnetic at all but the lowest temperatures."]}, "run_times": {"this_property": ["Our DFT code, r²SCAN+rVV10 single point with density of states, 2 runs (12 atoms, 648-point k-mesh for the density of states, spin-polarised): 2.5 min (100 k-points) and 4.5 min (294 k-points) on 16 vCPUs (Intel Xeon)."]}}